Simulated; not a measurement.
{"formula": "Sr3Cd8Ge4", "space_group": "I4/mmm", "property": "orbital make-up of the electronic states", "method": {"name": "r²SCAN, with Löwdin's projections of the states", "program": "our DFT code", "known_error": "In our tests on 61 crystals, our DFT code and VASP agreed within 0.05 eV on a centre and 1 point on a share nine times in ten, but another choice of orbitals often changes a share by 10 to 60% of itself, and typically moves a centre by 0.1 eV, or by 0.3 for an early metal's d and 0.7 for a metal's p."}, "notes": ["Our DFT code projects the states on free atoms' orbitals, made orthogonal by Löwdin's method, and our own script averages over energy, so counts and shares are approximate.", "A shell's centre is the mean energy of the middle 80% of its filled states, over all its element's atoms, and its marks are the means around their 10% and 90% points. Its count includes its share of the bonds, so a formally empty shell has one too.", "In our tests against measurement (in arXiv:1505.05245 and arXiv:2007.11150), r²SCAN put the d states of Zn and Cd 1.6 to 3.2 eV too high.", "Energies are from the Fermi level, and states are counted down to −17 eV. A shell may have gaps between its marks, so its centre is a mean and needn't be a level. Weight in a distant band can pull a mark far out, and the centre too.", "Densities of states are of both spins, and are converged to about 5%, except beside narrow peaks and in dips. Those at the Fermi level are averaged over about 0.1 eV, so beside a steep edge they take in its tail.", "The rest of the states lies in shells that aren't named, such as most elements' outer s, or in no orbital, as between the atoms. Most metals' empty p shells aren't projected on, so their neighbours' counts and shares take in part of that weight.", "The empty d shell of Sr is projected on for the shares, and not for the counts.", "The d shell of Sr is wide enough to take in part of the neighbours' states, so its weight at the Fermi level can be too high."], "values": {"filled_shells": {"Cd 4d": {"electrons_per_atom": 10.0, "centre_eV": -9.3, "lower_mark_eV": -9.9, "upper_mark_eV": -8.7}, "Ge 4s": {"electrons_per_atom": 1.7, "centre_eV": -8.58, "lower_mark_eV": -10.6, "upper_mark_eV": -3.7}, "Ge 4p": {"electrons_per_atom": 4.0, "centre_eV": -2.52, "lower_mark_eV": -5.9, "upper_mark_eV": -0.7}}, "states_at_the_fermi_level_per_eV_per_atom": 0.22, "mean_states_per_eV_per_atom_in_ranges_from_the_fermi_level": {"−1.5 to 0 eV": 0.38, "−0.3 to 0 eV": 0.23, "0 to 0.3 eV": 0.19, "0 to 1.5 eV": 0.29}, "shares_at_the_fermi_level_percent": {"Ge 4p": 39, "Sr 4d": 23, "Ge 4s": 2, "Cd 4d": 2, "the rest": 34}, "states_at_the_fermi_level_per_eV_per_atom_of_its_element": {"Sr 4d": 0.25, "Cd 4d": 0.008, "Ge 4s": 0.02, "Ge 4p": 0.32}}, "structure": {"cell": {"a": 4.516, "c": 35.941}, "sites": [["Sr", "2a", 0, 0, 0], ["Sr", "4e", 0, 0, 0.3291], ["Cd", "4d", 0, 0.5, 0.25], ["Cd", "4e", 0, 0, 0.1303], ["Cd", "8g", 0, 0.5, 0.0816], ["Ge", "4e", 0, 0, 0.2039], ["Ge", "4e", 0, 0, 0.4651]], "relaxed_in": "r²SCAN", "starting_structure": "a calculated one from the Open Quantum Materials Database"}, "ground_state": {"method": "r²SCAN", "program": "our DFT code", "energy_above_hull_meV_per_atom": 0, "magnetic_order": "none"}, "notes_on_the_results": {"notes": ["Within 1.5 eV of the Fermi level the density of states, per eV and atom and averaged over about 0.1 eV, is highest (0.55) at the lower end of that range. Within 1.5 eV of the Fermi level it is lowest (0.18) at +0.25 eV."]}, "run_times": {"this_property": ["Our DFT code, r²SCAN single point with density of states, 2 runs (15 atoms, 8×8×8 k-mesh, 15×15×15 k-mesh for the density of states): 88 to 90 s each on 16 vCPUs (AMD EPYC).", "Of these, the runs added for the analysis of the shells (methods run: r²SCAN) used 23 vCPU-minutes.", "Of these, the runs added for the analysis of the Fermi level (methods run: r²SCAN) used 24 vCPU-minutes.", "A calculation may also rest on runs that weren't added for it."]}}